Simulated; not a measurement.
{"formula": "MgPtAgZn", "space_group": "F-43m", "property": "plasma frequency and Fermi velocity", "method": {"name": "r²SCAN", "program": "The DFT code and BoltzTraP2 26.3.1", "known_error": "In our tests on 28 metals, its plasma frequencies missed the measured ones by 13% in the median and were mostly too high, most of all in the magnets Fe and FeSn, at 1.7 and 2.6 times the measured."}, "notes": ["BoltzTraP2 interpolated the bands from 120 irreducible k-points. The sums over the Fermi surface are at 300 K, without spin–orbit coupling. The plasma frequency is Drude's, unscreened. All electrons are taken to have one mean free path λ, which isn't calculated. Correlations that make electrons heavier are left out."], "structure": {"cell": {"a": 6.288}, "sites": [["Mg", "4a", 0, 0, 0], ["Pt", "4c", 0.25, 0.25, 0.25], ["Ag", "4d", 0.75, 0.75, 0.75], ["Zn", "4b", 0.5, 0.5, 0.5]], "relaxed_in": "r²SCAN", "starting_structure": "a calculated one from the Open Quantum Materials Database"}, "values": {"plasma_frequency_eV": 8.13, "rms_fermi_velocity_1e5_m_per_s": 11.6, "resistivity_times_mean_free_path_1e-16_ohm_m2": 8.76}, "ground_state": {"method": "r²SCAN", "program": "dft", "energy_above_hull_meV_per_atom": 44, "magnetic_order": "none"}, "notes_on_the_results": {"notes": ["On their own k-mesh, these sums have 0.29 states per eV and atom at the Fermi level."]}, "run_times": {"this_property": ["r²SCAN single point with band energies, 3 runs (4 atoms, 9×9×9 k-mesh): from 8 s (bands at 56 k-points) to 15 s (bands at 320 k-points) on 4 vCPUs (AMD EPYC), summing to 32 s.", "BoltzTraP2, band interpolation and Boltzmann transport, 2 runs (4 atoms, 3 bands): 8 s (120 irreducible k-points) and 10 s (56 irreducible k-points) on 4 vCPUs (Intel Xeon).", "Together these used 3.3 vCPU-minutes."]}}